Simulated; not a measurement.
{"property": "how strain changes a hop's barrier", "host": "polar orthorhombic HfO2", "formula": "HfO2", "defect": "an interstitial S", "symbol": "S_i", "method": "Plane-wave PAW DFT, in a supercell of 144 sites with one k-point away from Γ, Gaussian smearing of 0.01 eV and no symmetry, at 0 K and without vibrations, dispersion or spin–orbit coupling. The starts are the lowest form and the highest saddle of the lowest path for long-range travel that a search with elastic bands had found in r²SCAN, without strain and with an older build. r²SCAN relaxed the atoms to 0.005 eV/Å without strain, and to 0.01 at each strain of the series. The saddle, to twice those forces, came from a minimum-mode search that tested its curvature and order once but not its ends, and was mostly followed by relaxations across that mode and our own Newton steps along it. HSE06 and PBEsol each moved the atoms again, without strain. Each method has its own lattice and elastic constants, and its cutoff's middle is 570 eV in r²SCAN, 510 eV in HSE06 and 510 eV in PBEsol. Each relaxed cell was searched for lower electronic states. A strained one starts from the unstrained structure and magnetic order, so another form may come lower under strain. Dipoles come from the stress less the perfect supercell's, averaged over the defect's own symmetry. Charged formation energies have Kumagai and Oba's correction, with r²SCAN's static permittivity and its slope in the strain. Their dipoles take the band edge's own slope, in place of the program's estimated offset. A barrier is a plain difference of energies.", "known_error": "This kind missed its check against measurements. The main methods missed five measured migration volumes, all small, by 93% of their mean size on average. Only one was in a host with a gap, germanium, where r²SCAN has the right sign but over twice the size. No saddle's anisotropy was checked. A migration volume can depend on the supercell's size, mostly in oxides and Ge. In r²SCAN a larger supercell changed 13 of 77 migration volumes by over 10% and 0.5 Å³, with a median of 19% among those. Ten of them were among the 32 in oxides, and two among the five in Ge.", "definitions": "Strain and stress are positive in tension. The conventional cell's a lies along x and its b in the plane of x and y, and tensors are listed as xx, yy, zz, yz, xz and xy. The elastic dipole is minus the formation energy's slope in the strain, with the atoms' chemical potentials fixed. The relaxation volume is that energy's slope in the pressure, where 1 Å³ is 6.24 meV/GPa. It's the crystal's change of volume at a fixed number of sites. An atom's listed neighbours are only its nearest, and may leave out bonds that are over about a tenth longer. A charged defect's values depend on where its electrons go, and have the Fermi level tied to the valence band's top unless they name the conduction band. Where a strain splits either edge, dipoles and slopes take its mean. The barrier is the saddle's energy over the lowest form's, which needn't lie beside it, and leaves out the defect's formation. The migration dipole is the saddle's less the mean over the lowest form's orientations, and a positive migration volume means that pressure raises the barrier. Under biaxial strain the crystal is a film on the named plane with a free face, and under uniaxial stress a bar along the named direction with free sides, both by linear elasticity.", "notes": ["Another saddle on the path lay within 0.15 eV of this one, and could become the highest under strain.", "Another form lay within 0.15 eV of the lowest, and could fall below it under strain.", "This charge needn't be the stable one at a given Fermi level.", "Without strain, one such path runs only along one line, or any equivalent one, and the search found none as low that spreads further."], "host_crystal": {"space_group": "Pca2_1", "a_b_c_Å": {"r²SCAN": [5.246, 5.03, 5.059], "HSE06": [5.245, 5.034, 5.061], "PBEsol": [5.228, 5.018, 5.042]}, "volume_per_atom_Å3": {"r²SCAN": 11.12, "HSE06": 11.14, "PBEsol": 11.02}, "bulk_modulus_GPa": {"r²SCAN": 223, "HSE06": 222, "PBEsol": 222}, "elastic_constants_in_r²SCAN_GPa": {"C11": 391, "C12": 149, "C13": 112, "C22": 419, "C23": 134, "C33": 411, "C44": 98, "C55": 94, "C66": 138}, "band_gap_eV": {"r²SCAN": 4.94, "HSE06": 6.09, "PBEsol": 4.34}, "gap_under_pressure_meV_per_GPa": {"r²SCAN": 11.1, "HSE06": 8.8, "PBEsol": 11.4}}, "lowest_form": {"charge": 2, "net_spin_μB": 0, "structure_in_r²SCAN": {"point_group_within_0.1_Å": "1", "in_words": "One S lies between the sites, with 2 O at 1.60 to 1.63 Å. One O has 1 S at 1.60 Å and 2 Hf at 2.21 to 2.24 Å, and lies 0.81 Å from a site of O, which in the perfect crystal has 3 neighbours at a mean 2.10 Å. The host's other largest moves are Hf by 0.49 Å, Hf by 0.49 Å and O by 0.30 Å.", "nearest_atoms_Å": ["O 0.34 0.20 0.69", "S -0.34 -0.20 -0.69", "O -1.90 -0.35 -0.20", "Hf -0.31 -1.90 0.91", "Hf 2.33 1.22 0.67", "Hf -0.06 1.49 -2.28"]}, "Bader_charges_and_volumes_in_r²SCAN": "S +1.16 e and 10.7 Å³; O -1.32 e and 10.4 Å³; the perfect host's Hf +2.74 e and 9.8 Å³; the perfect host's O -1.37 e and 11.8 Å³", "elastic_dipole_eV": {"r²SCAN": [17.5, 18.9, 23.4, -12.3, 6.1, 0.7], "HSE06": [17.5, 18.9, 23.8, -12.5, 6.1, 0.7], "PBEsol": [16.7, 17.1, 20.6, -11.8, 5.9, 1.0]}, "relaxation_volume_Å3": {"r²SCAN": 14.4, "HSE06": 14.5, "PBEsol": 13.2}, "relaxation_volume_with_the_Fermi_level_at_the_conduction_band_Å3": {"r²SCAN": 17.9, "HSE06": 17.3, "PBEsol": 16.8}}, "saddle": {"charge": 2, "net_spin_μB": 0, "structure_in_r²SCAN": {"point_group_within_0.1_Å": "1", "in_words": "One S lies between the sites, with 2 O at 1.67 to 1.70 Å and 2 Hf at 2.35 to 2.41 Å. The host's other largest moves are Hf by 0.55 Å and O by 0.46 Å.", "nearest_atoms_Å": ["S 0.00 0.00 0.00", "O -0.35 -1.47 0.71", "O 0.73 1.53 -0.03", "Hf -1.61 0.32 1.69", "Hf 1.93 0.27 -1.41"]}, "Bader_charges_and_volumes_in_r²SCAN": "S +0.88 e and 11.1 Å³", "elastic_dipole_eV": {"r²SCAN": [30.6, 21.9, 23.8, 2.1, -10.4, -2.5], "HSE06": [31.6, 21.3, 24.4, 2.3, -10.7, -2.5], "PBEsol": [27.5, 20.6, 20.9, 1.6, -9.9, -2.2]}, "relaxation_volume_Å3": {"r²SCAN": 18.4, "HSE06": 18.9, "PBEsol": 16.6}, "relaxation_volume_with_the_Fermi_level_at_the_conduction_band_Å3": {"r²SCAN": 22.0, "HSE06": 21.7, "PBEsol": 20.3}}, "hop": {"largest_moves_between_its_ends": "S by (0.9, 0.1, 1.0) Å", "barrier_eV": {"r²SCAN": 1.01, "HSE06": 1.16, "PBEsol": 0.95}, "migration_dipole_eV": {"r²SCAN": [13.1, 3.0, 0.4, 2.1, -10.4, -2.5], "HSE06": [14.1, 2.4, 0.7, 2.3, -10.7, -2.5], "PBEsol": [10.9, 3.6, 0.4, 1.6, -9.9, -2.2]}, "migration_volume_Å3": {"r²SCAN": 4.1, "HSE06": 4.4, "PBEsol": 3.5}, "slopes_of_the_barrier": {"meV_per_%_of_biaxial_strain": {"(0 0 1)": {"r²SCAN": -160, "HSE06": -161, "PBEsol": -142}}, "meV_per_%_of_strain_under_uniaxial_stress": {"[1 0 0]": {"r²SCAN": -122, "HSE06": -133, "PBEsol": -97}}}, "classical_rates_with_an_assumed_prefactor_of_1e13_per_s": {"at_400_°C": {"log10_of_hops_per_s": {"r²SCAN": 5.4, "HSE06": 4.3, "PBEsol": 5.9}, "factor_at_1_GPa_of_pressure": {"r²SCAN": 0.64, "HSE06": 0.62, "PBEsol": 0.69}, "range_of_the_methods_in_decades": 1.5}}}, "agreement_of_the_methods": "Each of the defect's volumes and slopes has 3 methods. Of the 7 that aren't close to zero, they agree on every sign, and their range is a median 12% of the largest size.", "series_in_r²SCAN": {"hydrostatic_pressure": {"volume_change_%": [-1.5, 0.0, 1.5], "pressure_GPa": [3.49, 0.0, -3.19], "lowest_form": {"mean_distance_from_S_to_its_2_nearest_O_Å": [1.617, 1.615, 1.614]}, "saddle": {"mean_distance_from_S_to_its_2_nearest_O_Å": [1.682, 1.683, 1.684]}, "barrier_eV": [1.092, 1.009, 0.918]}, "biaxial_strain_on_(0 0 1)": {"strain_%": [-2.0, -1.0, 0.0, 1.0, 2.0], "stress_GPa": [-10.48, -5.03, 0.0, 4.53, 8.4], "volume_change_per_unit_strain": 1.4, "lowest_form": {"mean_distance_from_S_to_its_2_nearest_O_Å": [1.612, 1.613, 1.615, 1.617, 1.619]}, "saddle": {"mean_distance_from_S_to_its_2_nearest_O_Å": [1.67, 1.677, 1.683, 1.689, 1.695]}, "barrier_eV": [1.3, 1.161, 1.009, 0.839, 0.645]}, "uniaxial_stress_along_[1 0 0]": {"strain_%": [-1.0, 0.0, 1.0], "stress_GPa": [-3.38, 0.0, 3.15], "volume_change_per_unit_strain": 0.52, "lowest_form": {"mean_distance_from_S_to_its_2_nearest_O_Å": [1.614, 1.615, 1.616]}, "saddle": {"mean_distance_from_S_to_its_2_nearest_O_Å": [1.683, 1.683, 1.683]}, "barrier_eV": [1.123, 1.009, 0.878]}}, "run_times": ["r²SCAN relaxation and search for lower states of the perfect supercell, in the DFT code (144 atoms): 171 s on 16 vCPUs (AMD EPYC).", "r²SCAN relaxation and search for lower states, in the DFT code (145 atoms): 392 s on 16 vCPUs (Intel Xeon).", "r²SCAN relaxations and searches for lower states under strain of the perfect supercell, in the DFT code, 3 runs (144 atoms): 252 to 462 s each on 16 vCPUs (AMD EPYC).", "r²SCAN relaxations and searches for lower states under strain, in the DFT code (145 atoms): 1,856 s on 16 vCPUs (AMD EPYC).", "r²SCAN saddle search and search for lower states, in the DFT code (145 atoms): 683 s on 16 vCPUs (AMD EPYC).", "r²SCAN saddle searches and searches for lower states under strain, in the DFT code (145 atoms): 5,911 s on 16 vCPUs (Intel Xeon).", "HSE06 relaxation and search for lower states of the perfect supercell, in the DFT code (144 atoms): 43 s on one H200.", "HSE06 relaxation and search for lower states, in the DFT code (145 atoms): 45 s on one H100.", "HSE06 saddle search and search for lower states, in the DFT code (145 atoms): 61 s on one H100.", "PBEsol relaxation and search for lower states of the perfect supercell, in the DFT code (144 atoms): 105 s on 8 vCPUs (AMD EPYC).", "PBEsol relaxation and search for lower states, in the DFT code (145 atoms): 719 s on 8 vCPUs (Intel Xeon).", "PBEsol saddle search and search for lower states, in the DFT code (145 atoms): 859 s on 8 vCPUs (Intel Xeon)."]}